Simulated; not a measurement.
{"material": "Ir₂P on Si(111)", "family": "metallic compounds on silicon and germanium", "design": {"semiconductor": "Si", "face": "(111)", "contact": "Ir2P"}, "name": "Ir₂P on Si(111)", "semiconductor": "Si", "semiconductor_face": "(111)", "contact": "Ir2P", "contact_structure": "relaxed from COD 1539075", "contact_space_group": "Fm-3m", "spin": "none, so any magnetic order is left out", "terminating_element": null, "segregated_element": null, "method": "Periodic cells of alternating semiconductor and contact, each with two interfaces and its own orientation of the contact, which takes the strain. The learned potential PET-MAD chose each cell's endings and arrangement. Our DFT code then relaxed all but the semiconductor's middle in r²SCAN (PAW, 480 eV). A barrier joins r²SCAN's Fermi level to the bulk's HSE06 band edges through the electrostatic potential in that middle, with spin–orbit coupling in the valence edge. It and the interface energy are means of the cell's two interfaces. The interface energy is against the bulk semiconductor and the strained contact, whose strain energy is the learned potential's, at the chemical potentials given, which are in the middle of any range that is left free, and against the pure element for any added atoms. That with no reservoir has each cell at the potentials that favour it least, of those that the two crystals allow. A relaxation has settled once its forces are under 0.12 eV/Å and the next step promises under 0.03 eV, or once they are under 0.35 eV/Å and two steps have gained under 0.03 eV.", "check_against_measurements": {"summary": "This method failed its comparison with measurements on such contacts. Against published barriers of 12 compound contacts on Si and Ge, half of them sputtered nitrides and most with one reading, it was 0.30 eV off (root mean square). The difference between two contacts was 0.36 eV off, which is worse than the 0.26 eV of predicting none, and had the right sign in only 7 of 18 pairs that differ by 0.2 eV or more. Three of the nitrides, including the worst miss, had an amorphous layer at the interface, which the calculation lacks, but it fails without them too. SiGe and interface energies are unchecked. So these values are this method's, and aren't known to be a real contact's.", "properties": {}}, "notes": ["every interface is clean and at 0 K; the search lets the outer 3 to 4 Å of each crystal mix, which for a reactive metal can take up most or all of the contact, as that may be only 11 Å thick", "the search is short and can miss the lowest arrangement, and the barriers have no image lowering or band bending", "the k-mesh is shifted to leave out the zone's centre, so states at a band's very edge aren't sampled; a negative barrier means that the Fermi level lies in the band, and its size is rough", "VASP supplied the band edges' small steps from the k-mesh to the true extrema, and the spin–orbit shift"], "caution": "Some of these results are doubtful; see the notes after them.", "electron_barrier_eV": 0.66, "hole_barrier_eV": 0.46, "hse06_band_gap_eV": 1.12, "interface_energy_J_per_m2": -0.34, "interface_energy_with_no_reservoir_J_per_m2": 0.15, "values_are": "means over the cells", "cells_without_a_result": 0, "barrier_standard_error_eV": 0.15, "barrier_standard_error_is": "from the difference between a cell's two interfaces", "chemical_potentials_against_the_elements_eV": {"Si": 0.0, "Ir": -0.36, "P": -0.71}, "cells": [{"contact_face": "(111)", "contact_strains_percent": [-1.9, -1.9], "area_angstrom2": 38.4, "formula": "Ir26P9Si47", "electron_barrier_eV": 0.79, "hole_barrier_eV": 0.33, "interface_energy_J_per_m2": -0.45, "rough_electron_barriers_at_the_semiconductors_upper_and_lower_faces_from_the_field_in_its_middle_eV": [0.36, 1.22], "depth_of_the_deepest_atom_whose_bonding_differs_from_the_bulks_angstrom": 4.2, "k_mesh": [6, 6, 1], "largest_force_eV_per_angstrom": 0.085, "relaxation_settled": true, "thickest_mixed_layer_angstrom": 1.2, "contact_atoms": 35, "contact_atoms_over_3.6_angstrom_from_the_semiconductors": 21, "structure_from_the_learned_potential": {"lattice_angstrom": [[0.0, 6.662, 0.0], [-5.77, -3.331, 0.0], [-2.525, -1.302, 36.823]], "species": ["Ir", "Ir", "Ir", "P", "P", "P", "Ir", "Ir", "Ir", "Ir", "Ir", "Ir", "Si", "Si", "Si", "Ir", "Si", "Si", "Si", "Si", "Si", "Si", "Si", "Si", "Si", "Si", "Si", "Si", "Si", "Si", "Si", "Si", "Si", "Si", "Si", "Si", "Si", "Si", "Si", "Si", "Si", "Si", "Si", "Si", "Si", "Si", "Si", "Si", "Si", "Si", "Si", "Si", "Si", "Si", "Si", "Si", "Si", "Ir", "Si", "Si", "Si", "Ir", "Ir", "Ir", "Ir", "Ir", "Ir", "P", "P", "P", "Ir", "Ir", "Ir", "Ir", "Ir", "Ir", "P", "P", "P", "Ir", "Ir", "Ir"], "cartesian_positions_angstrom": [[-3.406, 0.304, -17.486], [-1.501, 3.602, -17.478], [-5.314, -3.055, -17.465], [-1.481, -0.826, -16.658], [-5.333, -0.829, -16.654], [-3.407, 2.507, -16.607], [-5.352, 1.364, -15.83], [-3.396, -1.89, -15.825], [-1.472, 1.377, -15.815], [-3.499, 2.537, -14.163], [-5.31, -0.954, -14.025], [-1.384, -0.761, -14.02], [-5.259, 1.285, -13.411], [-3.315, 4.746, -13.411], [-1.637, 1.433, -13.394], [-1.487, 3.591, -12.318], [-5.203, -0.821, -11.536], [-1.382, -0.758, -11.532], [-2.925, 2.754, -10.6], [-3.33, 0.327, -10.536], [-5.229, 3.617, -10.526], [-2.034, 3.267, -8.346], [-3.801, -0.01, -8.249], [-5.756, -3.285, -8.243], [-0.038, 4.42, -7.563], [-3.84, 4.44, -7.427], [-1.923, 1.117, -7.427], [-1.923, 1.11, -5.104], [-3.846, -2.221, -5.104], [0.0, 4.442, -5.104], [0.0, 2.221, -4.318], [-1.923, -1.11, -4.318], [-3.846, 2.221, -4.318], [0.0, 2.221, -1.963], [-1.923, -1.11, -1.963], [-3.846, 2.221, -1.963], [-3.846, 0.0, -1.178], [0.0, 6.662, -1.178], [-1.923, 3.331, -1.178], [-3.846, 0.0, 1.178], [0.0, 6.662, 1.178], [-1.923, 3.331, 1.178], [-1.923, 1.11, 1.963], [-3.846, -2.221, 1.963], [0.0, 4.442, 1.963], [-1.923, 1.11, 4.318], [-3.846, -2.221, 4.318], [0.0, 4.442, 4.318], [0.0, 2.221, 5.104], [-1.923, -1.11, 5.104], [-3.846, 2.221, 5.104], [-2.988, 1.719, 7.219], [-0.329, 2.268, 7.449], [-2.128, -0.85, 7.45], [-0.264, 0.152, 8.515], [-4.186, -0.085, 8.522], [-2.024, 3.662, 8.521], [-4.034, 2.328, 9.234], [-2.077, 1.196, 10.375], [-5.918, 1.217, 10.395], [-4.013, 4.512, 10.397], [-4.002, 0.047, 10.958], [-2.043, 3.436, 10.962], [-0.188, 0.106, 11.016], [-2.09, 1.2, 12.76], [-0.167, 4.516, 12.768], [-3.994, -2.118, 12.77], [-5.931, -3.239, 13.594], [-2.088, 3.415, 13.61], [-4.006, 0.096, 13.612], [-4.016, 2.314, 14.419], [-5.931, -1.025, 14.424], [-2.077, -1.018, 14.428], [-2.09, 3.413, 16.05], [-5.927, -3.231, 16.055], [-4.007, 0.089, 16.051], [-4.016, 2.311, 16.895], [-2.078, -1.02, 16.882], [-5.932, -1.014, 16.894], [-5.941, 1.205, 17.711], [-3.998, -2.124, 17.725], [-2.087, 1.193, 17.725]]}, "structure_relaxed_in_r2scan": {"lattice_angstrom": [[0.0, 6.662, 0.0], [-5.77, -3.331, 0.0], [-2.528, -1.297, 36.852]], "species": ["Ir", "Ir", "Ir", "P", "P", "P", "Ir", "Ir", "Ir", "Ir", "Ir", "Ir", "Si", "Si", "Si", "Ir", "Si", "Si", "Si", "Si", "Si", "Si", "Si", "Si", "Si", "Si", "Si", "Si", "Si", "Si", "Si", "Si", "Si", "Si", "Si", "Si", "Si", "Si", "Si", "Si", "Si", "Si", "Si", "Si", "Si", "Si", "Si", "Si", "Si", "Si", "Si", "Si", "Si", "Si", "Si", "Si", "Si", "Ir", "Si", "Si", "Si", "Ir", "Ir", "Ir", "Ir", "Ir", "Ir", "P", "P", "P", "Ir", "Ir", "Ir", "Ir", "Ir", "Ir", "P", "P", "P", "Ir", "Ir", "Ir"], "cartesian_positions_angstrom": [[-3.416, 0.322, -17.486], [-1.523, 3.589, -17.472], [-5.316, -3.057, -17.458], [-1.485, -0.827, -16.67], [-5.341, -0.836, -16.663], [-3.421, 2.507, -16.592], [-5.377, 1.347, -15.831], [-3.397, -1.871, -15.832], [-1.467, 1.372, -15.805], [-3.534, 2.561, -14.166], [-5.322, -1.009, -13.988], [-1.345, -0.742, -13.985], [-5.243, 1.234, -13.417], [-3.29, 4.78, -13.413], [-1.695, 1.441, -13.365], [-1.499, 3.593, -12.317], [-5.217, -0.803, -11.504], [-1.37, -0.766, -11.499], [-2.912, 2.756, -10.554], [-3.329, 0.339, -10.537], [-5.228, 3.627, -10.521], [-2.027, 3.268, -8.333], [-3.801, -0.014, -8.244], [-5.757, -3.281, -8.229], [-0.033, 4.422, -7.57], [-3.836, 4.438, -7.423], [-1.922, 1.112, -7.423], [-1.923, 1.11, -5.104], [-3.846, -2.221, -5.104], [0.0, 4.442, -5.104], [0.0, 2.221, -4.318], [-1.923, -1.11, -4.318], [-3.846, 2.221, -4.318], [0.0, 2.221, -1.963], [-1.923, -1.11, -1.963], [-3.846, 2.221, -1.963], [-3.846, 0.0, -1.178], [0.0, 6.662, -1.178], [-1.923, 3.331, -1.178], [-3.846, 0.0, 1.178], [0.0, 6.662, 1.178], [-1.923, 3.331, 1.178], [-1.923, 1.11, 1.963], [-3.846, -2.221, 1.963], [0.0, 4.442, 1.963], [-1.923, 1.11, 4.318], [-3.846, -2.221, 4.318], [0.0, 4.442, 4.318], [0.0, 2.221, 5.104], [-1.923, -1.11, 5.104], [-3.846, 2.221, 5.104], [-2.935, 1.685, 7.214], [-0.35, 2.265, 7.46], [-2.133, -0.827, 7.458], [-0.261, 0.155, 8.482], [-4.206, -0.083, 8.522], [-2.03, 3.681, 8.522], [-4.027, 2.331, 9.204], [-2.084, 1.222, 10.37], [-5.907, 1.227, 10.397], [-4.04, 4.506, 10.393], [-3.994, 0.046, 10.942], [-2.047, 3.457, 10.945], [-0.215, 0.113, 10.989], [-2.104, 1.21, 12.762], [-0.183, 4.521, 12.775], [-3.997, -2.104, 12.775], [-5.931, -3.234, 13.598], [-2.095, 3.417, 13.632], [-4.013, 0.103, 13.63], [-4.025, 2.32, 14.412], [-5.936, -1.025, 14.423], [-2.078, -1.011, 14.434], [-2.099, 3.411, 16.066], [-5.93, -3.223, 16.073], [-4.021, 0.096, 16.069], [-4.025, 2.316, 16.916], [-2.09, -1.013, 16.894], [-5.94, -1.014, 16.918], [-5.96, 1.213, 17.715], [-4.005, -2.118, 17.748], [-2.098, 1.197, 17.744]]}}, {"contact_face": "(111)", "contact_strains_percent": [-1.9, -1.9], "area_angstrom2": 38.4, "formula": "Ir24P9Si47", "electron_barrier_eV": 0.46, "hole_barrier_eV": 0.65, "interface_energy_J_per_m2": -0.22, "rough_electron_barriers_at_the_semiconductors_upper_and_lower_faces_from_the_field_in_its_middle_eV": [0.37, 0.56], "depth_of_the_deepest_atom_whose_bonding_differs_from_the_bulks_angstrom": 4.0, "k_mesh": [6, 6, 1], "largest_force_eV_per_angstrom": 0.108, "relaxation_settled": true, "thickest_mixed_layer_angstrom": 2.4, "contact_atoms": 33, "contact_atoms_over_3.6_angstrom_from_the_semiconductors": 19, "structure_from_the_learned_potential": {"lattice_angstrom": [[0.0, 6.662, 0.0], [-5.77, -3.331, 0.0], [-0.422, 0.513, 35.734]], "species": ["Ir", "Ir", "Ir", "P", "P", "P", "Ir", "Ir", "Ir", "Si", "Ir", "Ir", "Si", "Si", "Si", "Si", "Si", "Ir", "Si", "Si", "Si", "Si", "Si", "Si", "Si", "Si", "Si", "Si", "Si", "Si", "Si", "Si", "Si", "Si", "Si", "Si", "Si", "Si", "Si", "Si", "Si", "Si", "Si", "Si", "Si", "Si", "Si", "Si", "Si", "Si", "Si", "Si", "Si", "Si", "Ir", "Si", "Si", "Si", "Si", "Ir", "Ir", "Si", "Ir", "Ir", "Ir", "P", "P", "P", "Ir", "Ir", "Ir", "Ir", "Ir", "Ir", "P", "P", "P", "Ir", "Ir", "Ir"], "cartesian_positions_angstrom": [[-3.656, -0.102, -15.474], [-1.774, 3.214, -15.461], [-5.592, 3.289, -15.455], [-5.61, 1.035, -14.923], [-1.744, 0.997, -14.552], [-3.653, 4.362, -14.556], [-3.721, 2.092, -13.748], [-5.585, -1.134, -13.745], [-1.736, 5.451, -13.742], [0.031, 4.436, -12.582], [-3.621, 4.327, -11.944], [-1.701, 0.986, -11.947], [-3.704, 2.037, -11.415], [-5.531, -1.121, -11.415], [-3.112, -0.414, -10.66], [-1.891, 3.42, -10.546], [-0.054, -0.055, -10.547], [-5.344, 0.877, -10.234], [-3.787, -0.031, -8.373], [-1.975, 3.329, -8.207], [-0.021, 0.053, -8.209], [-0.016, 4.456, -7.506], [-1.956, 1.124, -7.444], [-3.873, -2.194, -7.444], [-1.923, 1.11, -5.104], [-3.846, -2.221, -5.104], [0.0, 4.442, -5.104], [0.0, 2.221, -4.318], [-1.923, -1.11, -4.318], [-3.846, 2.221, -4.318], [0.0, 2.221, -1.963], [-1.923, -1.11, -1.963], [-3.846, 2.221, -1.963], [-3.846, 0.0, -1.178], [0.0, 6.662, -1.178], [-1.923, 3.331, -1.178], [-3.846, 0.0, 1.178], [0.0, 6.662, 1.178], [-1.923, 3.331, 1.178], [-1.923, 1.11, 1.963], [-3.846, -2.221, 1.963], [0.0, 4.442, 1.963], [-1.923, 1.11, 4.318], [-3.846, -2.221, 4.318], [0.0, 4.442, 4.318], [0.0, 2.221, 5.104], [-1.923, -1.11, 5.104], [-3.846, 2.221, 5.104], [-3.896, 2.241, 7.388], [-1.917, -1.032, 7.496], [-0.047, 2.197, 7.508], [-1.987, 3.387, 8.214], [-3.909, 0.004, 8.282], [-5.704, 3.308, 8.369], [-3.935, 2.237, 9.93], [-2.115, 3.788, 10.542], [-4.124, -0.313, 10.622], [-1.999, 1.287, 11.163], [-0.069, 5.024, 11.214], [-2.21, -0.891, 11.859], [-0.31, 2.745, 11.864], [-3.945, 2.828, 12.287], [-2.24, 1.542, 13.557], [-4.118, -1.868, 13.602], [-0.134, 4.941, 13.602], [-0.238, 2.635, 14.33], [-2.184, -0.708, 14.371], [-4.098, 2.663, 14.696], [-2.116, 3.756, 15.273], [-4.091, 0.385, 15.298], [-0.301, 0.454, 15.306], [-0.248, 2.661, 16.935], [-2.17, -0.71, 16.923], [-4.09, 2.645, 16.98], [-2.169, 3.751, 17.781], [-4.063, 0.37, 17.767], [-0.277, 0.48, 17.758], [-4.094, -1.812, 18.636], [-0.239, 4.885, 18.551], [-2.178, 1.528, 18.629]]}, "structure_relaxed_in_r2scan": {"lattice_angstrom": [[0.0, 6.662, 0.0], [-5.77, -3.331, 0.0], [-0.415, 0.515, 35.799]], "species": ["Ir", "Ir", "Ir", "P", "P", "P", "Ir", "Ir", "Ir", "Si", "Ir", "Ir", "Si", "Si", "Si", "Si", "Si", "Ir", "Si", "Si", "Si", "Si", "Si", "Si", "Si", "Si", "Si", "Si", "Si", "Si", "Si", "Si", "Si", "Si", "Si", "Si", "Si", "Si", "Si", "Si", "Si", "Si", "Si", "Si", "Si", "Si", "Si", "Si", "Si", "Si", "Si", "Si", "Si", "Si", "Ir", "Si", "Si", "Si", "Si", "Ir", "Ir", "Si", "Ir", "Ir", "Ir", "P", "P", "P", "Ir", "Ir", "Ir", "Ir", "Ir", "Ir", "P", "P", "P", "Ir", "Ir", "Ir"], "cartesian_positions_angstrom": [[-3.621, -0.122, -15.501], [-1.765, 3.206, -15.472], [-5.584, 3.284, -15.468], [-5.571, 1.015, -14.949], [-1.722, 1.008, -14.556], [-3.651, 4.337, -14.564], [-3.731, 2.063, -13.742], [-5.562, -1.118, -13.734], [-1.709, 5.435, -13.75], [0.027, 4.43, -12.568], [-3.616, 4.328, -11.964], [-1.698, 0.979, -11.964], [-3.678, 2.039, -11.382], [-5.52, -1.14, -11.379], [-3.043, -0.454, -10.628], [-1.882, 3.416, -10.512], [-0.036, -0.056, -10.521], [-5.332, 0.874, -10.219], [-3.801, -0.021, -8.401], [-2.047, 3.348, -8.187], [-0.074, 0.104, -8.192], [-0.082, 4.493, -7.528], [-2.003, 1.149, -7.431], [-3.919, -2.166, -7.432], [-1.923, 1.11, -5.104], [-3.846, -2.221, -5.104], [0.0, 4.442, -5.104], [0.0, 2.221, -4.318], [-1.923, -1.11, -4.318], [-3.846, 2.221, -4.318], [0.0, 2.221, -1.963], [-1.923, -1.11, -1.963], [-3.846, 2.221, -1.963], [-3.846, 0.0, -1.178], [0.0, 6.662, -1.178], [-1.923, 3.331, -1.178], [-3.846, 0.0, 1.178], [0.0, 6.662, 1.178], [-1.923, 3.331, 1.178], [-1.923, 1.11, 1.963], [-3.846, -2.221, 1.963], [0.0, 4.442, 1.963], [-1.923, 1.11, 4.318], [-3.846, -2.221, 4.318], [0.0, 4.442, 4.318], [0.0, 2.221, 5.104], [-1.923, -1.11, 5.104], [-3.846, 2.221, 5.104], [-3.962, 2.283, 7.38], [-1.934, -1.025, 7.492], [-0.06, 2.204, 7.504], [-1.999, 3.388, 8.196], [-3.92, 0.009, 8.288], [-5.747, 3.325, 8.399], [-3.901, 2.216, 9.874], [-2.089, 3.772, 10.525], [-4.128, -0.341, 10.626], [-1.969, 1.258, 11.136], [-0.043, 5.05, 11.2], [-2.205, -0.923, 11.821], [-0.31, 2.768, 11.839], [-3.902, 2.843, 12.27], [-2.255, 1.547, 13.516], [-4.124, -1.866, 13.572], [-0.113, 4.957, 13.582], [-0.248, 2.652, 14.342], [-2.184, -0.702, 14.375], [-4.103, 2.678, 14.709], [-2.105, 3.763, 15.252], [-4.081, 0.391, 15.291], [-0.315, 0.47, 15.293], [-0.237, 2.67, 16.961], [-2.159, -0.72, 16.951], [-4.076, 2.655, 16.982], [-2.156, 3.752, 17.818], [-4.058, 0.388, 17.784], [-0.261, 0.464, 17.78], [-4.09, -1.813, 18.65], [-0.218, 4.888, 18.585], [-2.167, 1.535, 18.635]]}}, {"contact_face": "(111)", "contact_strains_percent": [-1.9, -1.9], "area_angstrom2": 89.7, "formula": "Ir56P21Si116", "electron_barrier_eV": 0.72, "hole_barrier_eV": 0.4, "interface_energy_J_per_m2": -0.36, "depth_of_the_deepest_atom_whose_bonding_differs_from_the_bulks_angstrom": 3.8, "k_mesh": [4, 4, 1], "largest_force_eV_per_angstrom": 0.077, "relaxation_settled": true, "thickest_mixed_layer_angstrom": 3.4, "contact_atoms": 77, "contact_atoms_over_3.6_angstrom_from_the_semiconductors": 32, "structure_from_the_learned_potential": {"lattice_angstrom": [[-1.923, 9.993, 0.0], [-7.693, -6.662, 0.0], [-3.258, -6.743, 37.631]], "species": ["Ir", "Ir", "Ir", "Ir", "Ir", "Ir", "Ir", "P", "P", "P", "P", "P", "P", "P", "Ir", "Ir", "Ir", "Ir", "Ir", "Ir", "Ir", "Si", "Ir", "Ir", "Si", "Ir", "Ir", "Si", "Si", "Si", "Ir", "Si", "Si", "Si", "Ir", "Si", "Si", "Si", "Ir", "Si", "Si", "Si", "Si", "Si", "Si", "Si", "Si", "Si", "Si", "Si", "Si", "Si", "Si", "Si", "Si", "Si", "Si", "Si", "Si", "Si", "Si", "Si", "Si", "Si", "Si", "Si", "Si", "Si", "Si", "Si", "Si", "Si", "Si", "Si", "Si", "Si", "Si", "Si", "Si", "Si", "Si", "Si", "Si", "Si", "Si", "Si", "Si", "Si", "Si", "Si", "Si", "Si", "Si", "Si", "Si", "Si", "Si", "Si", "Si", "Si", "Si", "Si", "Si", "Si", "Si", "Si", "Si", "Si", "Si", "Si", "Si", "Si", "Si", "Si", "Si", "Si", "Si", "Si", "Si", "Si", "Si", "Si", "Si", "Si", "Si", "Si", "Si", "Si", "Si", "Si", "Si", "Ir", "Ir", "Si", "Ir", "Ir", "Ir", "Si", "Si", "Si", "Si", "Ir", "Ir", "Ir", "Si", "Si", "Si", "Si", "Si", "Si", "Ir", "Ir", "Ir", "Ir", "Si", "Si", "Ir", "Ir", "Ir", "P", "P", "P", "P", "P", "P", "P", "Ir", "Ir", "Ir", "Ir", "Ir", "Ir", "Ir", "Ir", "Ir", "Ir", "Ir", "Ir", "Ir", "P", "P", "P", "P", "P", "P", "P", "Ir", "Ir", "Ir", "Ir", "Ir", "Ir", "Ir"], "cartesian_positions_angstrom": [[-3.118, 4.839, -15.205], [-7.156, -0.432, -15.187], [-3.619, 0.958, -15.123], [-4.109, -2.831, -15.114], [-7.71, -4.286, -15.105], [-2.49, 8.698, -15.082], [-6.533, 3.417, -15.105], [-2.254, 2.742, -14.46], [-8.7, 3.694, -14.354], [-6.352, -2.469, -14.333], [-1.672, 6.583, -14.31], [-5.763, 1.272, -14.241], [-2.791, -1.088, -14.237], [-5.21, 5.174, -14.219], [-0.922, 4.462, -13.604], [-7.944, 1.643, -13.529], [-4.297, 3.029, -13.432], [-3.788, 6.894, -13.441], [-5.011, -0.815, -13.416], [-5.539, -4.434, -13.332], [-1.51, 0.797, -13.262], [-7.351, -5.112, -12.003], [-1.513, 6.417, -11.804], [-5.084, 5.11, -11.802], [-3.351, 1.534, -11.771], [-2.849, -1.147, -11.733], [-5.771, 1.318, -11.696], [-2.819, 4.32, -11.581], [-7.842, -2.316, -11.404], [-8.22, 1.891, -11.246], [-5.534, -2.168, -10.962], [-3.696, 6.889, -10.843], [-5.232, -4.484, -10.869], [-1.26, 0.094, -10.677], [-1.495, 2.514, -10.707], [-6.009, 3.312, -10.482], [-7.115, -0.237, -10.443], [-4.452, -0.179, -10.309], [-8.621, 3.801, -10.028], [-5.686, -3.066, -8.552], [-1.834, 3.284, -8.464], [-3.807, 6.689, -8.387], [-7.634, -0.01, -8.168], [-5.716, 3.375, -8.169], [-3.889, 0.051, -8.077], [-0.084, -0.042, -8.018], [-7.664, 4.6, -7.614], [-3.736, 4.467, -7.533], [-7.659, -2.249, -7.487], [-3.778, -2.205, -7.462], [-1.915, 7.706, -7.444], [-1.961, 1.183, -7.417], [-5.796, 1.172, -7.378], [-7.693, -2.221, -5.104], [-1.923, 7.773, -5.104], [-5.77, 1.11, -5.104], [-7.693, 4.442, -5.104], [-1.923, 1.11, -5.104], [-3.846, 4.442, -5.104], [-3.846, -2.221, -5.104], [-5.77, -1.11, -4.318], [-7.693, 2.221, -4.318], [-3.846, 2.221, -4.318], [-5.77, 5.552, -4.318], [-7.693, -4.442, -4.318], [-1.923, 5.552, -4.318], [-1.923, -1.11, -4.318], [-5.77, -1.11, -1.963], [-7.693, 2.221, -1.963], [-3.846, 2.221, -1.963], [-5.77, 5.552, -1.963], [-7.693, -4.442, -1.963], [-1.923, 5.552, -1.963], [-1.923, -1.11, -1.963], [-3.846, 0.0, -1.178], [-5.77, 3.331, -1.178], [-1.923, 3.331, -1.178], [-3.846, 6.662, -1.178], [-5.77, -3.331, -1.178], [-7.693, 0.0, -1.178], [-1.923, 9.993, -1.178], [-3.846, 0.0, 1.178], [-5.77, 3.331, 1.178], [-1.923, 3.331, 1.178], [-3.846, 6.662, 1.178], [-5.77, -3.331, 1.178], [-7.693, 0.0, 1.178], [-1.923, 9.993, 1.178], [-1.923, 1.11, 1.963], [-3.846, 4.442, 1.963], [-7.693, -2.221, 1.963], [-1.923, 7.773, 1.963], [-3.846, -2.221, 1.963], [-5.77, 1.11, 1.963], [-7.693, 4.442, 1.963], [-1.923, 1.11, 4.318], [-3.846, 4.442, 4.318], [-7.693, -2.221, 4.318], [-1.923, 7.773, 4.318], [-3.846, -2.221, 4.318], [-5.77, 1.11, 4.318], [-7.693, 4.442, 4.318], [-7.693, -4.442, 5.104], [-1.923, 5.552, 5.104], [-5.77, -1.11, 5.104], [-7.693, 2.221, 5.104], [-1.923, -1.11, 5.104], [-3.846, 2.221, 5.104], [-5.77, 5.552, 5.104], [-1.926, -1.071, 7.444], [-1.961, 5.52, 7.452], [-7.705, 2.125, 7.435], [-3.873, 2.224, 7.474], [-7.682, -4.389, 7.471], [-5.765, -1.08, 7.468], [-5.762, 5.549, 7.507], [-9.563, 3.353, 8.141], [-5.739, -3.28, 8.236], [-3.838, 0.028, 8.268], [-3.828, 6.725, 8.266], [-5.841, 3.279, 8.264], [-1.96, 3.315, 8.285], [-7.748, -0.115, 8.317], [-9.125, 3.345, 10.428], [-6.573, 2.829, 10.479], [-5.533, -3.127, 10.564], [-3.663, 7.248, 10.583], [-3.468, 0.024, 10.613], [-2.047, 3.468, 10.652], [-7.989, -0.607, 10.681], [-7.531, 4.817, 11.524], [-1.335, -0.614, 11.675], [-3.769, -2.03, 11.769], [-3.688, 2.108, 11.794], [-7.636, -2.797, 11.799], [-2.342, 5.584, 11.793], [-6.892, 1.09, 12.033], [-5.896, -1.08, 12.068], [-1.574, 7.791, 12.385], [-4.755, 5.856, 12.328], [-0.531, 1.535, 12.461], [-5.548, 3.61, 12.526], [-2.488, 1.089, 13.673], [-6.125, -5.107, 13.759], [-1.495, 4.536, 13.772], [-2.663, -1.276, 13.887], [-7.464, 2.527, 13.953], [-6.4, -2.628, 14.074], [-6.366, 0.112, 14.252], [-3.98, 2.759, 14.271], [-2.194, 9.183, 14.28], [-3.728, 5.152, 14.334], [-4.108, -3.044, 14.597], [-0.654, 2.659, 14.895], [-5.956, 4.528, 14.938], [-2.086, 6.89, 14.996], [-4.335, -0.259, 15.444], [-7.825, -1.239, 15.496], [-5.818, 2.044, 15.722], [-2.376, 9.158, 16.65], [-4.057, -2.141, 16.793], [-3.176, 5.197, 16.729], [-3.661, 1.496, 16.899], [-7.519, -3.578, 16.928], [-7.11, 0.448, 16.95], [-6.704, 3.741, 17.014], [-1.711, 7.029, 17.386], [-2.173, 3.212, 17.402], [-5.355, 5.667, 17.365], [-6.907, -5.757, 17.575], [-6.2, -1.815, 17.598], [-2.578, -0.505, 17.581], [-3.58, 1.552, 19.198], [-7.665, -3.662, 19.222], [-3.058, 5.334, 19.115], [-4.067, -2.252, 19.23], [-7.141, 0.199, 19.22], [-2.422, 9.094, 19.217], [-6.55, 3.926, 19.248], [-2.186, 3.305, 19.987], [-6.306, -1.883, 20.028], [-1.631, 7.095, 20.08], [-2.69, -0.511, 20.031], [-5.747, 1.887, 20.054], [-6.876, -5.78, 20.041], [-5.191, 5.679, 20.036], [-4.933, -0.16, 20.882], [-1.35, 1.25, 20.869], [-4.337, 3.62, 20.866], [-5.485, -4.003, 20.851], [-8.548, -1.61, 20.81], [-3.81, 7.371, 20.887], [-7.933, 2.202, 20.907]]}, "structure_relaxed_in_r2scan": {"lattice_angstrom": [[-1.923, 9.993, 0.0], [-7.693, -6.662, 0.0], [-3.258, -6.713, 37.549]], "species": ["Ir", "Ir", "Ir", "Ir", "Ir", "Ir", "Ir", "P", "P", "P", "P", "P", "P", "P", "Ir", "Ir", "Ir", "Ir", "Ir", "Ir", "Ir", "Si", "Ir", "Ir", "Si", "Ir", "Ir", "Si", "Si", "Si", "Ir", "Si", "Si", "Si", "Ir", "Si", "Si", "Si", "Ir", "Si", "Si", "Si", "Si", "Si", "Si", "Si", "Si", "Si", "Si", "Si", "Si", "Si", "Si", "Si", "Si", "Si", "Si", "Si", "Si", "Si", "Si", "Si", "Si", "Si", "Si", "Si", "Si", "Si", "Si", "Si", "Si", "Si", "Si", "Si", "Si", "Si", "Si", "Si", "Si", "Si", "Si", "Si", "Si", "Si", "Si", "Si", "Si", "Si", "Si", "Si", "Si", "Si", "Si", "Si", "Si", "Si", "Si", "Si", "Si", "Si", "Si", "Si", "Si", "Si", "Si", "Si", "Si", "Si", "Si", "Si", "Si", "Si", "Si", "Si", "Si", "Si", "Si", "Si", "Si", "Si", "Si", "Si", "Si", "Si", "Si", "Si", "Si", "Si", "Si", "Si", "Si", "Ir", "Ir", "Si", "Ir", "Ir", "Ir", "Si", "Si", "Si", "Si", "Ir", "Ir", "Ir", "Si", "Si", "Si", "Si", "Si", "Si", "Ir", "Ir", "Ir", "Ir", "Si", "Si", "Ir", "Ir", "Ir", "P", "P", "P", "P", "P", "P", "P", "Ir", "Ir", "Ir", "Ir", "Ir", "Ir", "Ir", "Ir", "Ir", "Ir", "Ir", "Ir", "Ir", "P", "P", "P", "P", "P", "P", "P", "Ir", "Ir", "Ir", "Ir", "Ir", "Ir", "Ir"], "cartesian_positions_angstrom": [[-3.159, 4.93, -15.229], [-7.072, -0.317, -15.225], [-3.626, 1.051, -15.102], [-4.075, -2.78, -15.114], [-7.698, -4.246, -15.075], [-2.494, 8.807, -15.092], [-6.481, 3.509, -15.074], [-2.241, 2.838, -14.452], [-8.66, 3.754, -14.372], [-6.304, -2.395, -14.334], [-1.657, 6.702, -14.363], [-5.75, 1.362, -14.228], [-2.786, -1.004, -14.27], [-5.195, 5.262, -14.153], [-0.869, 4.599, -13.744], [-7.935, 1.722, -13.521], [-4.251, 3.127, -13.381], [-3.758, 6.988, -13.446], [-4.983, -0.754, -13.39], [-5.562, -4.342, -13.267], [-1.515, 0.888, -13.223], [-7.358, -5.08, -11.968], [-1.53, 6.469, -11.813], [-5.093, 5.229, -11.757], [-3.349, 1.574, -11.723], [-2.804, -1.096, -11.717], [-5.765, 1.405, -11.697], [-2.865, 4.399, -11.523], [-7.938, -2.244, -11.506], [-8.169, 1.922, -11.229], [-5.624, -2.16, -11.037], [-3.662, 6.943, -10.804], [-5.245, -4.444, -10.794], [-1.302, 0.173, -10.588], [-1.508, 2.59, -10.7], [-5.991, 3.384, -10.458], [-7.114, -0.217, -10.476], [-4.489, -0.2, -10.364], [-8.624, 3.804, -10.021], [-5.702, -3.114, -8.533], [-1.838, 3.273, -8.434], [-3.819, 6.704, -8.384], [-7.635, -0.016, -8.193], [-5.727, 3.38, -8.157], [-3.912, 0.042, -8.116], [-0.077, -0.068, -8.001], [-7.675, 4.606, -7.569], [-3.737, 4.467, -7.532], [-7.659, -2.254, -7.496], [-3.804, -2.207, -7.474], [-1.912, 7.689, -7.44], [-1.968, 1.16, -7.424], [-5.802, 1.167, -7.383], [-7.693, -2.221, -5.104], [-1.923, 7.773, -5.104], [-5.77, 1.11, -5.104], [-7.693, 4.442, -5.104], [-1.923, 1.11, -5.104], [-3.846, 4.442, -5.104], [-3.846, -2.221, -5.104], [-5.77, -1.11, -4.318], [-7.693, 2.221, -4.318], [-3.846, 2.221, -4.318], [-5.77, 5.552, -4.318], [-7.693, -4.442, -4.318], [-1.923, 5.552, -4.318], [-1.923, -1.11, -4.318], [-5.77, -1.11, -1.963], [-7.693, 2.221, -1.963], [-3.846, 2.221, -1.963], [-5.77, 5.552, -1.963], [-7.693, -4.442, -1.963], [-1.923, 5.552, -1.963], [-1.923, -1.11, -1.963], [-3.846, 0.0, -1.178], [-5.77, 3.331, -1.178], [-1.923, 3.331, -1.178], [-3.846, 6.662, -1.178], [-5.77, -3.331, -1.178], [-7.693, 0.0, -1.178], [-1.923, 9.993, -1.178], [-3.846, 0.0, 1.178], [-5.77, 3.331, 1.178], [-1.923, 3.331, 1.178], [-3.846, 6.662, 1.178], [-5.77, -3.331, 1.178], [-7.693, 0.0, 1.178], [-1.923, 9.993, 1.178], [-1.923, 1.11, 1.963], [-3.846, 4.442, 1.963], [-7.693, -2.221, 1.963], [-1.923, 7.773, 1.963], [-3.846, -2.221, 1.963], [-5.77, 1.11, 1.963], [-7.693, 4.442, 1.963], [-1.923, 1.11, 4.318], [-3.846, 4.442, 4.318], [-7.693, -2.221, 4.318], [-1.923, 7.773, 4.318], [-3.846, -2.221, 4.318], [-5.77, 1.11, 4.318], [-7.693, 4.442, 4.318], [-7.693, -4.442, 5.104], [-1.923, 5.552, 5.104], [-5.77, -1.11, 5.104], [-7.693, 2.221, 5.104], [-1.923, -1.11, 5.104], [-3.846, 2.221, 5.104], [-5.77, 5.552, 5.104], [-1.882, -1.111, 7.444], [-1.988, 5.502, 7.437], [-7.649, 2.092, 7.466], [-3.828, 2.195, 7.424], [-7.672, -4.487, 7.494], [-5.784, -1.151, 7.471], [-5.771, 5.502, 7.534], [-9.51, 3.248, 8.247], [-5.767, -3.348, 8.262], [-3.836, -0.007, 8.172], [-3.862, 6.697, 8.271], [-5.733, 3.213, 8.311], [-1.933, 3.287, 8.254], [-7.773, -0.159, 8.299], [-9.064, 3.005, 10.555], [-5.581, 2.355, 10.552], [-5.711, -3.272, 10.598], [-3.889, 7.269, 10.57], [-3.57, 0.067, 10.481], [-2.021, 3.515, 10.598], [-8.243, -0.62, 10.616], [-7.502, 4.539, 11.383], [-1.569, -0.518, 11.671], [-4.003, -1.97, 11.633], [-3.586, 2.321, 11.913], [-7.746, -2.761, 11.872], [-2.607, 5.556, 11.814], [-7.289, 1.292, 11.782], [-6.096, -0.873, 11.82], [-1.9, 7.821, 12.319], [-4.99, 5.926, 12.387], [-0.614, 1.522, 12.508], [-5.676, 3.618, 12.634], [-2.609, 1.223, 13.725], [-6.147, -4.918, 13.59], [-1.524, 4.869, 13.767], [-2.909, -1.121, 13.722], [-7.735, 2.69, 13.864], [-6.383, -2.365, 13.918], [-6.452, 0.423, 13.918], [-3.134, 3.085, 14.978], [-2.41, 9.185, 14.291], [-3.805, 5.288, 14.463], [-4.199, -2.922, 14.461], [-0.67, 2.955, 14.759], [-6.113, 4.679, 14.899], [-2.096, 7.0, 15.031], [-4.616, -0.224, 15.339], [-7.7, -0.934, 15.344], [-5.921, 2.209, 15.49], [-2.38, 9.126, 16.641], [-4.024, -2.043, 16.719], [-3.088, 5.309, 16.769], [-3.88, 1.567, 16.797], [-7.394, -3.52, 16.783], [-6.983, 0.624, 16.909], [-6.752, 3.797, 16.945], [-1.588, 7.062, 17.359], [-2.14, 3.204, 17.176], [-5.324, 5.741, 17.078], [-6.973, -5.699, 17.434], [-6.203, -1.686, 17.461], [-2.593, -0.354, 17.396], [-3.553, 1.692, 19.074], [-7.627, -3.52, 19.072], [-3.101, 5.415, 19.044], [-4.021, -2.195, 19.104], [-7.099, 0.322, 19.153], [-2.46, 9.195, 19.125], [-6.503, 4.078, 19.141], [-2.141, 3.396, 19.889], [-6.268, -1.766, 19.932], [-1.617, 7.205, 19.982], [-2.693, -0.38, 19.916], [-5.725, 2.013, 19.929], [-6.846, -5.653, 19.913], [-5.188, 5.781, 20.06], [-4.889, -0.039, 20.786], [-1.297, 1.392, 20.728], [-4.299, 3.703, 20.785], [-5.486, -3.897, 20.78], [-8.557, -1.504, 20.675], [-3.788, 7.461, 20.817], [-7.936, 2.342, 20.792]]}}], "notes_on_the_results": {"notes": ["at hole barriers under 0.25 eV the Fermi level is inside r²SCAN's own valence band, whose holes may hold the barrier up", "in 2 of its 3 cells the two crystals have mixed, so the interface isn't abrupt: the barrier there is that of the mixed layer found, and not of the contact's own crystal and face, and the interface energy includes the heat of that reaction, as far as this thin cell and short search let it go", "the search could add or remove atoms at the chemical potentials given, as if from a reservoir, and the interface energy includes what that gained; had the two crystals been their only source, with pure elements left over, the same cells would give 0.15 J/m², or less if those elements reacted in turn"]}, "run_times": ["structure search with the learned potential PET-MAD, 3 runs (80 to 193 atoms): 439 to 1,331 s each on 16 vCPUs (AMD EPYC).", "r²SCAN relaxation in our DFT code, 3 runs (80 to 193 atoms): 32 to 377 s each on 16 vCPUs (AMD EPYC).", "r²SCAN single point in our DFT code (82 atoms): 330 s on 16 vCPUs (AMD EPYC).", "r²SCAN single point in our DFT code, 2 runs (80 to 193 atoms): 83 to 297 s each on 16 vCPUs (AMD EPYC)."]}